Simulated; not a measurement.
{"formula": "Pd3Ag2S", "space_group": "P4_132", "property": "electron–phonon coupling and superconductivity", "method": {"name": "An attempt at harmonic phonons and their coupling to the electrons by linear response in r²SCAN, without spin–orbit coupling, and then at the isotropic Eliashberg equations, with an assumed μ* of 0.13, the conventional value (arXiv:cond-mat/9604124), which we take at the phonons' root mean square energy", "program": "dft"}, "notes": ["The DFT code relaxed the crystal again in r²SCAN, where its volume is the same. Linear response gave its harmonic phonons and their coupling to the electrons, on a mesh that stands for a supercell 13 Å wide. The electrons' smearing of 0.4 eV, with which the phonons were calculated, can hide a weak charge-density wave. For the sums over the Fermi surface, the phonons and their coupling were interpolated onto a much denser mesh."], "caution": "Some of these results are doubtful; see the notes after them.", "values": {"electron_phonon_coupling_lambda": null, "superconducting_temperature_K": null}, "structure": {"cell": {"a": 7.284}, "sites": [["Pd", "12d", 0.125, 0.1946, 0.4446], ["Ag", "8c", 0.0586, 0.0586, 0.0586], ["S", "4a", 0.375, 0.375, 0.375]], "relaxed_in": "r²SCAN", "starting_structure": "a calculated one from the Materials Cloud three-dimensional crystals database, as copied in the data set Massive Atomic Diversity"}, "ground_state": {"method": "r²SCAN", "program": "dft", "energy_above_hull_meV_per_atom": 0, "magnetic_order": "none"}, "notes_on_the_results": {"notes": ["No value is given. Its Fermi surface has features that are too fine for the mesh. There were 2 runs, in which the phonons' mesh, the k-points and the Fermi surface's mesh stood for supercells of the following widths. At 13, 38 and 101 Å, the Fermi surface wasn't well resolved, and λ was 0.93. At 13, 38 and 151 Å, the Fermi surface wasn't well resolved, and λ was 0.94. No larger mesh was tried, by our limits on a calculation's memory and time.", "The run's numbers follow all the same. They may be far off.", "Coupling: λ = 0.94, with 0.40 states per eV per atom at r²SCAN's Fermi level. The phonons that couple have a logarithmic mean of 7.9 meV and a root mean square of 12.2 meV, so λ⟨ω²⟩ = 140 meV². That product goes inversely as the mass of the atoms that move, so it weighs light atoms most, and compares the strength of scattering only between crystals of like masses. The highest phonon is 49.7 meV.", "Phonons under 7.5 meV give half of λ. By wavevector, the 43% of the zone that couples most strongly gives half. The three lowest of the 72 branches give 19%. By the atoms that move, Pd gives 0.54, Ag gives 0.33 and S gives 0.06.", "Transition: the isotropic Eliashberg equations give 4.7 K with an assumed repulsion of μ* = 0.13 at the phonons' root mean square energy, 5.7 K with 0.10 and 3.8 K with 0.16. McMillan's formula gives 4.9 K, and Allen and Dynes's 5.2 K.", "The anisotropic equations, which let the gap vary over the Fermi surface as it can in a clean crystal, and follow the density of states away from the Fermi level, give 5.1 K. At a quarter of that temperature, the middle 90% of the states at the Fermi level have gaps of 0.70 to 0.91 meV, a spread of 26% of their mean.", "The coupling makes the electrons 1 + λ = 1.94 times as heavy, and with that their heat capacity over the temperature is γ = 11.04 mJ/(mol K²) per formula unit. The bands alone give a plasma energy of E = 1.7 eV and a Fermi speed of v = 0.21 × 10⁶ m/s, in the mean over directions. Without defects, the London penetration depth is then ħc√(1 + λ)/E = 163 nm. Mitrović's fit gives a superconducting gap of Δ = 0.76 meV for the isotropic transition, and so a coherence length of ħv/(πΔ(1 + λ)) = 29.7 nm.", "With an eighth of the points on the mesh for the Fermi surface, λ comes out 1% lower, and the transition within 0.1 K. The density of states on the mesh for the Fermi surface is 13% above the converged one, so λ is probably about as much too high. The figure that is given for the states at the Fermi level is the converged one, and not the mesh's. These numbers are from the run at 13, 38 and 151 Å. At q = (0.5, 0, 0) and q = (0.5, 0.5, 0.5) in the reciprocal axes of the cell that is given, where a distortion would double the primitive cell, the phonons are merely interpolated, so an instability there could be missed."], "on_the_method": {"known_error": "In our tests on 39 superconductors it gave 0.3 to 5.5 times the measured transition temperature, and typically 1.3 times, on 20 its λ was typically 1.5 times the value inferred from experiment, and a few metals that hardly superconduct, or don't, got transitions of up to 12 K. Those runs had passed the checks that this one failed."}}, "run_times": {"this_property": ["r²SCAN single point, 2 runs (24 atoms): 12 s (32 k-points) and 44 s (256 k-points) on 4 vCPUs (AMD EPYC).", "r²SCAN relaxation (24 atoms, 5×5×5 k-mesh, 3 steps): 13 s on 16 vCPUs (AMD EPYC).", "r²SCAN DFPT electron–phonon coupling with its ground state, Boltzmann resistivity and Eliashberg equations, 2 runs (24 atoms, 108 k-points, 4-point q-mesh): 58 min (6,912-point fine k- and q-mesh) and 65 min (2,048-point fine k- and q-mesh) on 60 vCPUs (Intel Xeon).", "Together these used 123 vCPU-hours."]}}